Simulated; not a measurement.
{"formula": "C16H10Cl4O6Zn", "space_group": "P-1", "property": "point defect", "of": {"defect": "S on O's site", "site": ["O", "2i", 0.1734, 0.5353, 0.5678]}, "method": {"name": "r²SCAN+rVV10 supercell at one k-point, searched from several starting structures in PBEsol, corrected for its size, and set against HSE06's band edges", "program": "VASP 6.6.1, with our DFT code for the band edges and the permittivity, and pydefect 0.10.1 for the correction"}, "notes": ["An electron that might trap itself beside it wasn't sought. Only the nearest neighbours are listed, so longer bonds may be left out. HSE06 often makes so wide a gap too narrow, by a few tenths of an eV or, in the widest, by over 2 eV, so levels may lie further from one edge or both than is given, and one just inside the true gap may be missed. The edges' error also passes into the formation energies of charged states, and of those with a shallow or localised carrier.", "The remaining notes are on the crystal's structure and ground state.", "The gap in r²SCAN+rVV10 is typically 20 to 30% too narrow, by our tests."], "caution": "Some of these results are doubtful; see the notes after them.", "values": {"host_band_gap_eV": 4.28, "stable_charges": [0], "transition_levels": [], "formation_energy_with_fermi_level_at_valence_band_top_eV": {"0": -0.2}, "formation_energy_with_fermi_level_in_mid_gap_eV": -0.2, "growth_for_these_energies": {"chemical_potentials_from_elements_at_0_K_eV": {"S": 0.0, "O": -2.08}, "in_equilibrium_with": ["the phases into which the crystal would decompose, in its place", "elemental C", "elemental S", "solid CO₂ from the Materials Project", "solid (H₃O)Cl from the Materials Project", "solid (H₃O)Cl·2H₂O from the Materials Project"]}}, "structure": {"cell": {"a": 4.666, "b": 10.249, "c": 18.537, "alpha": 80.19, "beta": 90.49, "gamma": 83.2}, "sites": [["Zn", "2i", 0.1704, 0.0373, 0.4127], ["H", "2i", 0.1682, 0.6113, 0.9017], ["H", "2i", 0.1877, 0.6021, 0.4598], ["H", "2i", 0.2365, 0.3355, 0.2662], ["H", "2i", 0.3412, 0.063, 0.0252], ["H", "2i", 0.3099, 0.3247, 0.8016], ["H", "2i", 0.39, 0.7678, 0.8109], ["H", "2i", 0.3754, 0.0814, 0.2372], ["H", "2i", 0.425, 0.9129, 0.2777], ["H", "2i", 0.4993, 0.6251, 0.5091], ["H", "2i", 0.4541, 0.3063, 0.3895], ["C", "2i", 0.0532, 0.0107, 0.112], ["C", "2i", 0.1039, 0.7172, 0.8974], ["C", "2i", 0.1007, 0.2354, 0.0567], ["C", "2i", 0.1392, 0.7733, 0.5099], ["C", "2i", 0.1555, 0.9438, 0.8411], ["C", "2i", 0.1811, 0.0994, 0.0611], ["C", "2i", 0.2299, 0.8069, 0.8461], ["C", "2i", 0.2426, 0.4218, 0.6897], ["C", "2i", 0.2638, 0.6295, 0.5104], ["C", "2i", 0.3016, 0.5265, 0.635], ["C", "2i", 0.3, 0.97, 0.6756], ["C", "2i", 0.3593, 0.4063, 0.7601], ["C", "2i", 0.3881, 0.4017, 0.2784], ["C", "2i", 0.4596, 0.0014, 0.7411], ["C", "2i", 0.4562, 0.5042, 0.2248], ["C", "2i", 0.489, 0.6138, 0.6517], ["O", "2i", 0.0304, 0.9717, 0.6787], ["O", "2i", 0.0623, 0.2019, 0.4479], ["O", "2i", 0.1734, 0.5353, 0.5678], ["O", "2i", 0.2517, 0.8564, 0.4645], ["O", "2i", 0.2729, 0.0394, 0.795], ["O", "2i", 0.435, 0.9455, 0.6197], ["Cl", "2i", 0.0276, 0.3059, 0.669], ["Cl", "2i", 0.1517, 0.8416, 0.1178], ["Cl", "2i", 0.2622, 0.3445, 0.9925], ["Cl", "2i", 0.3036, 0.5222, 0.1378]], "relaxed_in": "r²SCAN+rVV10", "starting_structure": "a measured one from the Crystallography Open Database"}, "ground_state": {"method": "r²SCAN+rVV10", "program": "our DFT code", "energy_above_hull_meV_per_atom": 284, "magnetic_order": "none"}, "notes_on_the_results": {"notes": ["Its formation energy is below zero at every Fermi level, so either the crystal takes up this defect in bulk, or a competing phase that would limit it isn't listed.", "Charges from +2 to −2 were calculated, in a supercell of 148 atoms whose images lie 9.3 Å apart. There, at one mean-value k-point, away from Γ, VASP relaxed 15 defect structures with PBEsol, and then, with r²SCAN+rVV10, the best at each charge that the defect held. A relaxation stops, often at its first step in the second functional, once it is predicted to gain under 4 meV more in the first or 8 meV in the second, and that gain is counted. One that runs out of steps may have up to 50 meV left. The size correction (after Kumagai and Oba) uses a static permittivity of 3.1 to 3.9 by axis. Of three sites it is on the one that is lowest at a charge of 0, by 0.81 and 1.13 eV in PBEsol. Its other charges were started only there, and on another site its levels may differ. Of the six sites that O has, only three were calculated.", "Aligned by the mean electrostatic potential, HSE06's valence-band top lies 0.43 eV below r²SCAN+rVV10's, and its conduction-band bottom 0.44 eV above r²SCAN+rVV10's, whose gap is 3.42 eV with the supercell's settings. Unless it is said below, a deep level stays put while those edges move, so its depth changes by that edge's shift.", "The defect is neutral at every Fermi level, with no level in the gap.", "At a charge of 0, it has 2 C at 1.74 to 1.77 Å, where O had 2 C at 1.36 to 1.41 Å, and lies 0.3 Å off the site.", "By these energies the crystal can't form from Cl₂, H₂ and O₂ at 1000 K and 1 bar (−1.20 eV for Cl, −0.71 eV for H and −1.10 eV for O), so, of the growths that its competing phases allow, the one that needs the least of those gases is taken, whether or not it is the best. These energies put the crystal 284 meV per atom above its competing phases of other formulas, so it is taken as level with them, which narrows the chemical potentials' range or fixes them.", "No growth is in equilibrium with so unstable a crystal. Its own atoms' chemical potentials are on average 0.28 eV higher than those that are used, and one element's may be many times that, which would shift the formation energies, but not the levels.", "The remaining notes are on the crystal's structure and ground state.", "Its volume ends 5% smaller than in the measured structure from which it began. The calculation leaves out thermal and zero-point expansion."], "on_the_method": {"known_error": "This sort of defect wasn't checked systematically, but donors' levels deeper than 0.1 eV were 0.4 eV from measured ones on average, and anion vacancies' 0.6 eV; formation energies were 0.5 eV off for Schottky and Frenkel pairs, nearly all in halides, and a like calculation of neutral oxygen vacancies was 0.8 eV off."}}, "run_times": {"this_property": ["Our DFT code, r²SCAN single point, 2 runs (74 atoms): 9 s (12 k-points) and 27 s (48 k-points) on 16 vCPUs (AMD EPYC).", "Our DFT code, r²SCAN single point with band energies, 3 runs (74 atoms): from 15 s (30 k-points, bands at 4 k-points) to 23 s (12 k-points, bands at 22 k-points) on 16 vCPUs (AMD EPYC), summing to 61 s.", "Our DFT code, HSE06 single point with band energies (74 atoms, 8 k-points, bands at 2 k-points): 6.5 min on 32 vCPUs (Intel Xeon).", "Our DFT code, r²SCAN DFPT Γ-point phonons, permittivity and Born charges with their ground state (74 atoms, 12 k-points, further k-points of its own for the field's response): 3.3 min on 16 vCPUs (AMD EPYC).", "pydefect, finite-size charge corrections, 11 runs: 2 to 4 s each on 4 vCPUs (Intel Xeon), summing to 25 s.", "Its runs, timed or not, include those on the perfect crystal, and any on an element, but not those behind its hull of competing phases."]}}